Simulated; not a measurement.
{"formula": "C14H32CaN10O16", "space_group": "P-1", "property": "band gap", "method": {"name": "HSE06, without phonons or spin–orbit coupling, but for the values that name the coupling", "program": "dft", "known_error": ""}, "notes": ["HSE06's band edges were sought on its k-mesh, at points where the ground state's bands lie at or near their edges, and where its own levels pointed to a narrower gap. So a place that symmetry doesn't fix is usually taken from those bands, and is only rough.", "Coordinates of k are in the reciprocal axes of the conventional cell."], "values": {"band_gap_eV": 3.27, "gap_type": "indirect, but nearly direct", "valence_top_at": "zone-boundary point k = (0.5, −0.5, 0)", "conduction_bottom_at": "near k = (0.24, 0.02, 0.02)", "least_direct_gap_eV": 3.29, "least_direct_gap_at": "zone-boundary point k = (0.5, 0, 0)", "band_gap_with_spin_orbit_eV": 3.27}, "structure": {"cell": {"a": 7.463, "b": 7.496, "c": 12.379, "alpha": 95.01, "beta": 97.79, "gamma": 109.79}, "sites": [["Ca", "1a", 0, 0, 0], ["C", "2i", 0.1107, 0.0576, 0.3432], ["C", "2i", 0.3145, 0.7173, 0.4868], ["C", "2i", 0.3415, 0.9183, 0.8531], ["C", "2i", 0.3417, 0.2475, 0.5076], ["C", "2i", 0.4419, 0.0622, 0.7809], ["C", "2i", 0.4591, 0.6722, 0.4356], ["C", "2i", 0.4577, 0.1011, 0.3648], ["O", "2i", 0.0582, 0.786, 0.1189], ["O", "2i", 0.1753, 0.4239, 0.7549], ["O", "2i", 0.2104, 0.9502, 0.8951], ["O", "2i", 0.2065, 0.2729, 0.5454], ["O", "2i", 0.2569, 0.2577, 0.11], ["O", "2i", 0.2602, 0.4864, 0.2852], ["O", "2i", 0.2591, 0.6007, 0.0356], ["O", "2i", 0.3966, 0.7787, 0.8677], ["N", "2i", 0.1322, 0.6507, 0.4372], ["N", "2i", 0.3081, 0.1373, 0.4057], ["N", "2i", 0.3595, 0.8286, 0.5843], ["N", "2i", 0.4132, 0.9843, 0.2701], ["N", "2i", 0.4318, 0.5595, 0.3403], ["H", "2i", 0.0371, 0.2884, 0.8389], ["H", "2i", 0.019, 0.1072, 0.3895], ["H", "2i", 0.0307, 0.6861, 0.4717], ["H", "2i", 0.0593, 0.9019, 0.333], ["H", "2i", 0.0961, 0.5715, 0.3614], ["H", "2i", 0.1061, 0.1073, 0.2633], ["H", "2i", 0.1158, 0.6967, 0.0864], ["H", "2i", 0.2593, 0.552, 0.7898], ["H", "2i", 0.238, 0.3902, 0.6963], ["H", "2i", 0.2582, 0.3439, 0.1766], ["H", "2i", 0.2613, 0.4721, 0.0364], ["H", "2i", 0.2744, 0.9274, 0.2272], ["H", "2i", 0.3045, 0.6514, 0.9699], ["H", "2i", 0.3313, 0.0761, 0.7185], ["H", "2i", 0.3833, 0.2409, 0.1215], ["H", "2i", 0.5136, 0.2004, 0.8334]], "relaxed_in": "r²SCAN+rVV10", "starting_structure": "a measured one from the Crystallography Open Database"}, "ground_state": {"method": "r²SCAN+rVV10", "program": "dft", "energy_above_hull_meV_per_atom": 170, "band_gap_eV": 1.95, "magnetic_order": "none"}, "notes_on_the_results": {"notes": ["Spin–orbit coupling doesn't change the gap in r²SCAN on this structure, and so is taken not to change HSE06's."]}, "run_times": {"this_property": ["HSE06 single point with band energies (73 atoms, 18 k-points, bands at 7 k-points): 49 s on 32 vCPUs (Intel Xeon).", "r²SCAN single point, 2 runs (73 atoms): 9 s (18 k-points) and 40 s (75 k-points) on 16 vCPUs (Intel Xeon).", "r²SCAN single point with band energies, 3 runs (73 atoms, 18 k-points): from 18 s (bands at 15 k-points) to 57 s (bands at 96 k-points) on 16 vCPUs (Intel Xeon), summing to 1.9 min.", "r²SCAN+SOC single point with band energies (73 atoms, 18 k-points, with a search for the band edges over many further k-points): 64 s on 16 vCPUs (Intel Xeon).", "Together these used 87 vCPU-minutes.", "Of these, the runs added for a study of the band edges with spin–orbit coupling (methods run: r²SCAN, r²SCAN+SOC) used 61 vCPU-minutes.", "A calculation may also rest on runs that weren't added for it."]}}